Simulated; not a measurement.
{"formula": "Y4Pd2Ag", "space_group": "R-3m", "property": "optical response and colour of a metal", "method": {"name": "r²SCAN", "program": "dft", "known_error": "In our tests on 21 metals, its reflectance near 633 nm missed the measured one by 4 percentage points in the median, but by 19 to 28 in copper, TiN and AuAl₂, and in an earlier test by 38 in VN."}, "notes": ["The spectrum is that of independent particles, without local fields or spin–orbit coupling. The free electrons' damping isn't calculated, but taken as 0.1 eV. The transitions between bands are smeared by 0.1 eV, and their lifetimes, which would smooth peaks and dips, are left out.", "A reflectance is a flat surface's at normal incidence, and the colour is that of its mirror reflection in daylight. They and ε are means over polarisations. The film is free-standing and has that mean ε, and the sunlight is AM1.5G. The sphere is far smaller than the wavelength, and a value for a range is a mean over photon energy.", "The lowest plasmon is taken as the first energy at which ε₁ rises through zero with an ε₂ under 2, or under 5 if that zero is sharp. The strongest peak of energy loss can lie far higher. Over 8 eV ε₁ often grazes zero, so the plasmon can be many eV wide, and another zero could have counted. Its energy hasn't been tested against measurement."], "values": {"unscreened_plasma_energy_of_free_electrons_eV": 3.72, "least_unscreened_plasma_energy_over_polarisations_eV": 3.65, "polarisation_of_plasmon_and_onset": "none, as they are those of the mean ε", "lowest_plasmon_eV": 11.18, "interband_onset_eV": null, "reflectance_percent": {"450 nm": 35, "550 nm": 45, "633 nm": 53, "650 nm": 55}, "permittivity_at_633_nm": {"ε1": -4.2, "ε2": 7.7}, "interband_ε2": {"0.5 eV": 102, "0.75 eV": 56, "1 eV": 27, "1.25 eV": 16, "1.5 eV": 12, "2 eV": 7.6, "3 eV": 4.5, "5 eV": 5.1}, "plasmonic_quality_−ε1/ε2_at_633_nm": 0.55, "colour_CIELAB": {"L*": 73, "a*": 4, "b*": 13, "C*": 14}, "sunlight_absorbed_by_an_opaque_piece_percent": 40, "daylight_through_a_10_nm_film_percent": 51, "width_of_hyperbolic_range_eV": 0.0, "absorption_of_a_small_sphere_in_water_um2_per_um3": {"400 to 700 nm": 34, "700 to 1350 nm": 7.0}, "mean_interband_ε2_from_800_to_2500_nm": 37}, "structure": {"cell": {"a": 4.977, "c": 24.103}, "sites": [["Y", "6c", 0, 0, 0.1278], ["Y", "6c", 0, 0, 0.3785], ["Pd", "6c", 0, 0, 0.2501], ["Ag", "3a", 0, 0, 0]], "relaxed_in": "r²SCAN", "starting_structure": "a calculated one from the Alexandria database"}, "ground_state": {"method": "r²SCAN", "program": "dft", "energy_above_hull_meV_per_atom": 81, "magnetic_order": "none"}, "notes_on_the_results": {"notes": ["The free electrons' plasma energy is 3.72 eV (3.7 across c and 3.9 along c). The mean ε₁ first rises through zero at 2.85 eV, but with an ε₂ of 5.1 that is too damped to count as a plasmon. The lowest zero that is sharp, or has little loss, is the plasmon at 11.18 eV.", "Up to 8 eV, the mean ε₂ of the transitions between bands has local peaks of 11 at 4.3 eV and 8.7 at 6.0 eV. It is already over 1 at 0.3 eV, the lowest energy that is looked at, so no onset is given. A clear window, in which it stays under 1 just above the plasmon, is looked for only where the plasmon lies under 5 eV.", "At 633 nm, depending on the polarisation, it reflects 52% across c and 56% along c, a contrast of 5 points by the unrounded values.", "Between 0.5 and 5 eV, a small sphere of it in water absorbs with its most prominent peak at 4.92 eV, where its cross-section for each volume is 73 μm² per μm³ and ε is −0.68 + 5.2i for the polarisation that absorbs most. The sphere's plasmon needs ε₁ near −3.5 and a small ε₂.", "From 4.80 eV to 5.05 eV, ε₁ is negative for one polarisation and positive for another, and that is the widest of several such stretches. But to count as hyperbolic it has to be larger in size than ε₂ in both, and no such range is 0.05 eV wide. Within that stretch it comes nearest at 5.00 eV, where ε is −0.31 + 4.9i across c and 0.38 + 5.6i along c."]}, "run_times": {"this_property": ["r²SCAN single point with independent-particle optics (7 atoms, 392 k-points, 130 bands, k·p interpolation between the k-points): 1.8 min on 4 vCPUs (Intel Xeon)."]}}